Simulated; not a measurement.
{"formula": "K5Np2F12", "space_group": "P-1", "property": "orbital make-up of the electronic states", "method": {"name": "r²SCAN+U (U = 1 eV on Np), with Löwdin's projections of the states", "program": "dft", "known_error": "We haven't tested it with a U on an f shell, and without a U another choice of orbitals often changes a share by 10 to 60% of itself, and typically moves a centre by 0.1 eV, or by 0.3 for an early metal's d and 0.7 for a metal's p."}, "notes": ["The DFT code projects the states on free atoms' orbitals, made orthogonal by Löwdin's method, and our own script averages over energy, so counts and shares are approximate.", "A shell's centre is the mean energy of the middle 80% of its filled states, over all its element's atoms, and its marks are the means around their 10% and 90% points. Its count includes its share of the bonds, so a formally empty shell has one too.", "What a shell has below the lowest energy that is counted, as in the 2s bands of N, O and F, is left out, so its count can be short.", "Energies are from the Fermi level, and states are counted down to −12 eV, or −17 for K 3p. A shell may have gaps between its marks, so its centre is a mean and needn't be a level. Weight in a distant band can pull a mark far out, and the centre too.", "The U lowers the filled states of the shell that it acts on and raises the empty ones, so these figures depend on its size.", "In reality the 5f states of Np are much changed by spin–orbit coupling and by correlation, which are left out, so their figures are only a rough guide.", "Densities of states are of both spins, and are converged to about 5%, except beside narrow peaks and in dips. Those at the Fermi level are averaged over about 0.1 eV, so beside a steep edge they take in its tail.", "The empty d shell of K isn't projected on, though those of Ca, Sr and Ba are. So the other atoms' figures take in part of that weight, and can read up to about a fifth higher than they would beside one of those three.", "The rest of the states lies in shells that aren't named, such as most elements' outer s, or in no orbital, as between the atoms. Most metals' empty p shells aren't projected on, so their neighbours' counts and shares take in part of that weight.", "The d shell of Np is wide enough to take in part of the neighbours' states, so its weight in the filled states and at the Fermi level can be too high.", "The remaining notes are on the crystal's structure and ground state.", "The ground state's moments on neptunium are the spins alone, without the orbital moments that spin–orbit coupling brings. The real moments on neptunium, and their order, may be quite different, or they may vanish.", "r²SCAN+U can choose the wrong magnetic order, or give one to a crystal that really has none."], "caution": "The crystal's structure or ground state is in some doubt; see the notes after the results.", "values": {"filled_shells": {"K 3p": {"electrons_per_atom": 6.0, "centre_eV": -13.96, "lower_mark_eV": -14.4, "upper_mark_eV": -13.7}, "Np 6d": {"electrons_per_atom": 1.0, "centre_eV": -6.21, "lower_mark_eV": -6.7, "upper_mark_eV": -5.3}, "Np 5f": {"electrons_per_atom": 3.8, "centre_eV": -1.5, "lower_mark_eV": -4.8, "upper_mark_eV": -0.4}, "F 2p": {"electrons_per_atom": 5.6, "centre_eV": -5.33, "lower_mark_eV": -6.4, "upper_mark_eV": -4.6}}, "states_at_the_fermi_level_per_eV_per_atom": 0.46, "mean_states_per_eV_per_atom_in_ranges_from_the_fermi_level": {"−1.5 to 0 eV": 0.23, "−0.3 to 0 eV": 0.17, "0 to 0.3 eV": 0.18, "0 to 1.5 eV": 0.036}, "shares_at_the_fermi_level_percent": {"Np 5f": 92, "F 2p": 6, "Np 6d": 1, "the rest": 1}, "states_at_the_fermi_level_per_eV_per_atom_of_its_element": {"Np 6d": 0.042, "Np 5f": 4.06, "F 2p": 0.042}}, "structure": {"cell": {"a": 6.634, "b": 7.371, "c": 8.204, "alpha": 63.97, "beta": 85.25, "gamma": 73.89}, "sites": [["K", "1a", 0, 0, 0], ["K", "2i", 0.0278, 0.7036, 0.5655], ["K", "2i", 0.4904, 0.5076, 0.2351], ["Np", "2i", 0.4871, 0.0034, 0.2498], ["F", "2i", 0.2464, 0.8211, 0.2812], ["F", "2i", 0.2504, 0.3023, 0.2075], ["F", "2i", 0.3014, 0.3336, 0.5729], ["F", "2i", 0.3183, 0.7719, 0.9073], ["F", "2i", 0.3278, 0.9341, 0.5442], ["F", "2i", 0.3361, 0.1535, 0.9433]], "relaxed_in": "r²SCAN+U (U = 1 eV on Np)", "starting_structure": "a calculated one from the Alexandria database"}, "ground_state": {"method": "r²SCAN+U", "program": "dft", "energy_above_hull_meV_per_atom": 48, "magnetic_order": "ferromagnetic", "kind_of_order_is_decided_in_this_method": false}, "notes_on_the_results": {"notes": ["Within 1.5 eV of the Fermi level the density of states, per eV and atom and averaged over about 0.1 eV, is highest (0.71) at −1.15 eV. It stays above half of that from −1.53 to −1.02 eV, which reaches beyond those 1.5 eV. Within 1.5 eV of the Fermi level it is lowest (0.000) at +0.90 eV.", "The remaining notes are on the crystal's structure and ground state.", "The crystal's relaxation moved far from the starting structure.", "The crystal's relaxation began in space group C2/m with 19 atoms in the primitive cell, and didn't keep that symmetry.", "The magnetic order is undecided, since the lowest states are too close to rank with confidence.", "The electrons with a U may settle in several states, and this is the lowest that a search found in this cell. An order of f orbitals can distort a crystal far more here than it really does.", "The crystal comes out as a metal with its U, which suits insulators: a U favours moments, and an order of charges or orbitals that would open a gap can be missed."]}, "run_times": {"this_property": ["r²SCAN+U single point with density of states (19 atoms, 180 k-points, 1,089-point k-mesh for the density of states, spin-polarised): 8.8 min on 16 vCPUs (Intel Xeon)."]}}